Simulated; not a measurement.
{"material": "amorphous Hf₅₄La₄₆ oxynitride with 33% N", "nominal_atomic_percent": {"Hf": 21.43, "La": 18.26, "N": 19.9, "O": 40.41}, "how_its_cells_were_made": "The learned potential PET-MAD-S 1.6 cooled 6 melts of about 100 atoms (starting temperature 4300 to 4500 K) at 94 to 99 K/ps, with its pressure corrected to DFT's, to 45% of their starting temperature, and then to 300 K in a few ps. VASP, in r²SCAN+rVV10 without spin, then relaxed each glass's atoms and volume at 0 K. Springs kept the hot anions from pairing. So fast a quench leaves more disorder than a real glass has, and the composition may really crystallise or unmix.", "cell": "Number 1 of 6. One cell's values scatter about the glass's.", "atoms_in_the_cell": {"Hf": 22, "La": 18, "N": 20, "O": 41}, "structure": {"method": "A learned potential's quench, last relaxed in r²SCAN+rVV10 by our DFT code.", "cubic_cell_side_angstrom": 11.497, "positions_angstrom": {"Hf": [[2.07, 7.04, 9.25], [4.08, 1.83, 5.85], [2.28, 2.85, 3.38], [5.17, 6.71, 3.79], [11.13, 3.99, 5.09], [7.36, 2.28, 0.97], [1.45, 3.74, 10.99], [3.35, 8.13, 0.42], [0.84, 0.35, 4.2], [8.26, 0.0, 9.85], [0.77, 9.04, 2.4], [5.16, 7.49, 6.94], [2.98, 10.37, 8.98], [5.21, 1.19, 2.93], [3.24, 5.12, 6.07], [5.28, 11.4, 11.48], [10.49, 3.28, 2.25], [1.76, 5.98, 3.28], [6.52, 9.01, 1.46], [7.61, 9.07, 4.88], [10.31, 2.1, 10.89], [4.67, 5.44, 9.24]], "La": [[11.16, 6.51, 0.45], [0.81, 1.39, 7.57], [4.51, 4.36, 0.91], [6.82, 3.76, 4.34], [4.39, 2.1, 9.26], [0.42, 8.09, 5.82], [6.33, 8.72, 9.73], [9.31, 6.44, 3.52], [1.66, 0.25, 0.62], [11.04, 4.9, 8.36], [9.36, 10.77, 1.54], [9.19, 1.26, 5.5], [7.68, 3.05, 8.28], [8.04, 5.57, 11.04], [10.99, 9.37, 9.81], [6.17, 11.14, 7.06], [3.8, 9.85, 3.74], [8.68, 7.33, 7.81]], "N": [[1.77, 4.38, 4.7], [7.95, 9.03, 2.88], [2.14, 8.81, 10.31], [0.17, 2.27, 3.65], [6.2, 6.66, 8.48], [10.63, 2.9, 6.69], [3.39, 0.2, 10.47], [0.28, 2.78, 9.53], [3.34, 3.73, 10.4], [7.34, 10.65, 0.19], [3.38, 6.31, 7.78], [4.33, 2.8, 4.0], [5.31, 1.8, 0.83], [1.05, 5.59, 10.21], [5.09, 5.75, 5.62], [7.06, 1.82, 3.07], [8.23, 2.11, 10.43], [10.21, 0.01, 10.7], [9.32, 3.87, 3.98], [4.03, 6.57, 10.75]], "O": [[8.24, 0.75, 7.83], [9.84, 7.1, 9.94], [2.5, 9.73, 1.66], [11.08, 0.03, 5.71], [4.38, 9.16, 8.0], [0.08, 7.54, 3.54], [1.8, 7.26, 1.6], [6.95, 7.6, 0.12], [8.63, 9.59, 9.07], [6.94, 4.16, 1.14], [5.25, 10.78, 2.07], [10.2, 4.12, 0.24], [5.49, 8.45, 4.9], [4.83, 9.39, 11.36], [0.01, 10.97, 2.52], [9.36, 1.75, 1.45], [11.04, 9.01, 0.8], [6.9, 8.73, 6.94], [3.77, 5.65, 2.84], [9.23, 8.07, 5.52], [1.51, 9.8, 4.31], [10.95, 5.83, 5.98], [9.12, 6.43, 1.36], [2.13, 1.4, 5.41], [2.24, 3.9, 1.65], [6.07, 0.0, 9.48], [11.44, 5.11, 2.65], [8.78, 5.03, 8.52], [2.47, 7.01, 4.91], [3.48, 3.38, 7.12], [4.77, 8.1, 2.23], [6.02, 3.97, 9.66], [4.85, 0.15, 4.84], [3.7, 0.47, 7.58], [2.58, 0.81, 2.8], [0.5, 7.58, 8.09], [6.9, 5.95, 3.46], [6.04, 2.16, 6.57], [0.44, 2.22, 0.75], [7.77, 10.92, 5.29], [1.12, 10.69, 8.41]]}}, "density": {"method": "The volume that VASP's r²SCAN+rVV10 gave after the learned potential's quench.", "known_error": "It was 4% from the measured density (root mean square) in 45 oxide glasses and dense films.", "g_per_cm3": 8.05}, "thermal_conductivity": {"method": "Calculated by the harmonic theory of Allen and Feldman, in r²SCAN+rVV10 without spin, by our plane-wave PAW DFT code. That relaxed the cell's atoms again at its volume, to 0.003 eV/Å, and found its force constants by perturbation theory, at 500 eV and Γ. They were interpolated to 4×4×4 wavevectors, with the long-ranged forces of the Born charges. A mode's diffusivity sums its couplings to the others by the heat flux, and we gave that sum's delta function a Gaussian's standard deviation of 0.92 meV, which is four spacings of the lower half of the modes. The modes have Bose–Einstein statistics, and the structure is frozen at every temperature. Anharmonicity, the long free paths of sound waves, any electrons' heat and a film's interfaces are left out.", "known_error": "It usually reads low, and it failed its check on films. For about 55 bulk oxide glasses at room temperature, it gave a median 0.8 of the measured value, and 0.65 to 1.1 for eight in ten. About a quarter of those were measured as diffusivities, which we multiplied by our own heat capacities. For 19 oxide and nitride films the median was 0.8 too, but that range was 0.5 to 1.6, and it predicted the changes between one laboratory's films no better than assuming none. In–Zn and In–Ga–Zn oxides read 0.45 to 0.75, and no oxide of Hf or Zr could be checked. Other temperatures are nearly unchecked, and the cold values can be much lower still, as Si₃N₄'s was at 100 K.", "at_300_k_w_per_m_k": 0.727, "along_x_y_and_z_at_300_k_w_per_m_k": [0.694, 0.757, 0.729], "by_temperature_w_per_m_k": {"100 K": 0.403, "150 K": 0.53, "200 K": 0.62, "250 K": 0.683, "300 K": 0.727, "400 K": 0.779, "500 K": 0.807, "600 K": 0.824}}, "dielectric_response": {"method": "Perturbation theory in r²SCAN+rVV10 by our DFT code, on a shifted 2×2×2 mesh, with the ions' part from the harmonic modes at Γ. One soft mode can dominate that part in a cell.", "known_error": "These weren't themselves checked against measurements. In 356 oxide cells both constants were a median 2% above those of a method in VASP, whose static constant erred by about 25% against measured oxides. That one was 1.6 to 1.8 times too high for five of nine films with much La or Zr, and only 0.4 to 0.6 of the four highest measured constants, those of Nb₂O₅, SrTa₂O₆, LaLuO₃ and a bismuth borate.", "electronic_dielectric_constant": 5.21, "static_dielectric_constant": 25.4, "mean_born_charges_e": {"Hf": 4.53, "La": 4.21, "N": -3.22, "O": -2.71}}, "run_times": ["r²SCAN+rVV10 relaxation, perturbation theory with a field and Allen–Feldman sums in our DFT code (101 atoms): 961 s on 16 vCPUs (AMD EPYC)."]}